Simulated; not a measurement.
{"formula": "Lu2Sn2O7", "space_group": "Fd-3m", "property": "point defect", "of": {"defect": "interstitial Lu"}, "method": {"name": "HSE06 supercell at one k-point, with the atoms held where r²SCAN left them after a search in PBEsol, and corrected for its size", "program": "VASP 6.6.1, with our DFT code for the band gap and the permittivities, and pydefect 0.10.1 for the correction", "known_error": "This sort of defect wasn't checked systematically, but donors' levels deeper than 0.1 eV were 0.3 eV from measured ones on average, and anion vacancies' 0.5 eV."}, "notes": ["Charges from +3 to +1 were calculated, in a supercell of 88 atoms whose images lie 10.3 Å apart. There, at one mean-value k-point, away from Γ, VASP relaxed nine defect structures with PBEsol, and then, with r²SCAN, the best at each charge that the defect held. A relaxation stops, often at its first step in the second functional, once it is predicted to gain under 4 meV more in the first or 8 meV in the second, and that gain is counted. One that runs out of steps may have up to 50 meV left. The size correction (after Kumagai and Oba) uses a static permittivity of 21.", "Only its likeliest places were calculated, so a lower one may have been missed. Only the nearest neighbours are listed, so longer bonds may be left out.", "The remaining notes are on the crystal's structure and ground state.", "The gap in r²SCAN is typically 20 to 30% too narrow, by our tests."], "caution": "Some of these results are doubtful; see the notes after them.", "values": {"host_band_gap_eV": 4.42, "stable_charges": null, "transition_levels": [{"charges": "+3/+2", "above_valence_band_eV": null, "below_conduction_band_eV": null}, {"charges": "+2/+1", "above_valence_band_eV": null, "below_conduction_band_eV": null}, {"charges": "+1/0", "above_valence_band_eV": null, "below_conduction_band_eV": null}]}, "structure": {"origin_choice": 2, "cell": {"a": 10.3}, "sites": [["Lu", "16c", 0, 0, 0], ["Sn", "16d", 0.5, 0.5, 0.5], ["O", "8a", 0.125, 0.125, 0.125], ["O", "48f", 0.4098, 0.125, 0.125]], "relaxed_in": "r²SCAN", "starting_structure": "a calculated one from the Materials Project"}, "ground_state": {"method": "r²SCAN", "program": "our DFT code", "energy_above_hull_meV_per_atom": 0, "magnetic_order": "none"}, "notes_on_the_results": {"notes": ["VASP then ran HSE06 on two of the defect's structures and on the perfect cell, with the atoms held. Those are the states that were stable in r²SCAN or might become so, and the hybrid hasn't tested any other charge. The valence-band top is the perfect cell's highest level, moved by r²SCAN's step from its k-point to the true top, and the gap of 4.4 eV is HSE06's by our DFT code. These values leave out spin–orbit coupling, which narrows the ground state's gap by 0.02 eV.", "As the Fermi level rises through the gap, the defect's charge seems to go from +3 to +2, then +1, then 0. (+3/+2) isn't settled: at a charge of +2, the study in r²SCAN, with self-interaction taken out, traps its electron, and the hybrid binds it less than that study does, and by under 0.6 eV if at all, on a structure from that study. (+2/+1) isn't settled: at a charge of +2, the study in r²SCAN, with self-interaction taken out, traps its electron, and the hybrid binds it less than that study does, and by under 0.6 eV if at all, on a structure from that study. (+1/0) isn't settled: at a charge of +1, a further electron may well be held like the one before it, but this method can't show by how much. It isn't known whether the defect can turn negative.", "Counting from the valence-band top, the study from r²SCAN's energies, in the same gap, has (+3/+2) at 3.54 eV; (+2/+1) not settled; (+1/0) not settled. That study's energy at a charge of +2 isn't plain r²SCAN's, whose self-interaction tends to spread a carrier. The trapped electron's energy is taken from its orbital, as calculated in the same structure without that carrier. Not all of that study's levels are settled.", "At a charge of +3, it has 7 O at 2.17 to 2.27 Å.", "With self-interaction taken out, the study in r²SCAN traps an electron 0.88 eV from the conduction-band bottom, at a charge of +2. Methods can differ by half an eV or more on such a carrier, even on one structure.", "These further numbers aren't settled. A state at a charge of +2 isn't counted, since a carrier is bound less than in r²SCAN with its self-interaction taken out. If it is counted, then by HSE06's own states, at +3 and +2, (+3/+2) lies 0.32 eV below the conduction-band bottom.", "HSE06 often makes so wide a gap too narrow, by a few tenths of an eV or, in the widest, by over 2 eV, so levels may lie further from one edge or both than is given, and one just inside the true gap may be missed."]}, "run_times": {"this_property": ["Our DFT code, r²SCAN single point (22 atoms, 4×4×4 k-mesh): 11 s on 4 vCPUs (AMD EPYC).", "Our DFT code, HSE06 single point (22 atoms, 3×3×3 k-mesh): 21 s on 16 vCPUs (AMD EPYC).", "Our DFT code, r²SCAN single point with band energies (22 atoms, 4×4×4 k-mesh, bands at 4 k-points): 11 s on 4 vCPUs (AMD EPYC).", "Our DFT code, r²SCAN DFPT Γ-point phonons, permittivity and Born charges with their ground state (22 atoms, 4×4×4 k-mesh, further k-points of its own for the field's response): 65 s on 16 vCPUs (AMD EPYC).", "pydefect, finite-size charge corrections, 18 runs: 2 to 4 s each on 4 vCPUs, summing to 50 s.", "Its runs, timed or not, include those on the perfect crystal, and the semilocal search for the defect's structures."]}}